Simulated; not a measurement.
{"conductor": "NiSi (MnP type)", "space_group": "Pnma", "boundary": "(101) twin boundary", "disorientation_deg": 85, "guest": "H as an interstitial", "series": ["The resistance that guests add to the (101) twin boundary of NiSi (MnP type)", "The resistance that H adds to conductors' grain boundaries"], "method": "Landauer transmission at zero bias between two semi-infinite perfect crystals, from plane-wave PAW DFT in our DFT code, in r²SCAN, PBEsol and LAK (the meta-GGA of Lebeda, Aschebrock and Kümmel), all on one structure. The junction's potential comes from a slab of 213 atoms, with about 15 Å or more of each crystal, k-points that span 38 Å or more, a Gaussian smearing of 0.1 eV and no search for lower electronic states. Each crystal's potential comes from a bulk run of its own. The plane waves fade out smoothly around 510 eV in r²SCAN, 480 eV in PBEsol and 570 eV in LAK. The conductance per area, G, is averaged over the electrons' energies at 300 K, with the atoms at rest, and is summed over 576 inequivalent k-points in r²SCAN, which the program refined. With G₁ and G₂ the perfect crystals' ballistic conductances, the specific resistance is 1/G − (1/G₁ + 1/G₂)/2, a formula that takes the arriving electrons' directions to be randomised. 1 fΩ m² is 10⁻¹⁵ Ω m². Those sizes and methods are of the cell with 1.98 guests per nm². The clean boundary has the same cutoffs, in its own repeat.", "structure_found_by": "The clean boundary is flat, ordered and at 0 K. 978 trials on interatomic potentials, ranked by the learned potential PET-MAD, proposed its forms, at the crystal's own composition. r²SCAN relaxed the best in a periodic bicrystal, whose boundaries are about 13 Å apart, and this is the lowest that ended soundly, or the simplest that ties with it. It was then set between two perfect crystals at r²SCAN's lattice, which were held at the offset of that bicrystal's grains, and r²SCAN relaxed the 20 Å between them again, in a slab with about 7 Å or more of each. At 0.99 guests per nm², a learned potential proposed the guest's sites, r²SCAN relaxed 7 of them, and the lowest sound one was taken. Each denser cell starts from that site in a smaller repeat, with no new search, so it needn't be the lowest form at its coverage, and whether it would form wasn't calculated. Every cell was relaxed as a bicrystal with guests at one of its two boundaries, whose grains could part and slide, and then between perfect crystals as the clean one was. The guests are an ordered array, and not a random one. The dilute guest had no moment over 0.1 μB, so no cell has spin.", "tests": "On 15 ordered grain boundaries in 11 conductors, 25 Å of each crystal in the slab changed the resistance by at most 0.5%. Relaxing a region about 10 Å thicker around each of those boundaries changed its resistance by at most 2%. As a second code, SIESTA with TBtrans repeated 200 of our smaller ordered boundaries in PBEsol, on the same structures and by the same formula. Of those, 95 had a guest, and 183 were drawn at random. It gave no result on 2 more. Our DFT code's whole resistance differed from SIESTA's by a median 1.3%, and by at most 20%. In seven null tests, in which the guest was the host's own atom in a shaken supercell, the resistance came within 1.5% of the clean boundary's, and our margin for a real change is twice that. Without the refined run, what the guests add in the main method moved by a median 0.2% of the clean boundary's resistance, and by at most 3%, in 51 cells of 19 cases. A null test at copper's coherent twin was then 3.6% off, so without that run the margin is 7% at a boundary that reflects under a tenth.", "lab_check": "We found no usable measurement of what a known amount of an impurity adds to a boundary's resistance. On elemental metals' clean boundaries this method missed its lab check, as in earlier studies, since real polycrystals resisted up to several times as much.", "doubts": ["Some of these results are doubtful; see the notes after them."], "the_dilute_site": {"about": "In r²SCAN, PBEsol and RPBE, on r²SCAN's structures, scaled to each method's lattice, at a fixed length and at 0 K. A negative energy favours the boundary over the guest's lowest such site in the bulk. In 20 tests, twice the area moved such an energy by about 0.04 eV on average (3 to 6% of the mean size), and by 0.2 eV at most. The lab check above isn't of these energies.", "sort": "an added atom", "distance_from_the_boundary's_plane_A": 0.56, "segregation_energy_eV": {"r²SCAN": -0.79, "PBEsol": -0.76, "RPBE": -0.68}}, "by_coverage": [{"guests_per_nm2": 0.99, "guests'_spacing_along_their_rows_and_between_those_A": [10.1, 10.0], "doubts": ["Some of these results are doubtful; see the notes after them."], "results": {"r²SCAN": {"specific_resistance_fOhm_m2": 1.49, "conductance_per_fOhm_m2": 0.3238, "perfect_crystal's_ballistic_conductance_per_fOhm_m2": 0.624, "percent_of_channels_reflected": 48.1, "program's_estimate_of_the_k_sum's_error_in_the_conductance_percent": 0.8}, "PBEsol": {"specific_resistance_fOhm_m2": 1.42, "conductance_per_fOhm_m2": 0.3329, "perfect_crystal's_ballistic_conductance_per_fOhm_m2": 0.632, "percent_of_channels_reflected": 47.3, "program's_estimate_of_the_k_sum's_error_in_the_conductance_percent": 0.8}, "LAK": {"specific_resistance_fOhm_m2": 1.57, "conductance_per_fOhm_m2": 0.3143, "perfect_crystal's_ballistic_conductance_per_fOhm_m2": 0.618, "percent_of_channels_reflected": 49.2, "program's_estimate_of_the_k_sum's_error_in_the_conductance_percent": 0.7}}, "clean_boundary's_specific_resistance_fOhm_m2": {"r²SCAN": 1.68, "PBEsol": 1.61, "LAK": 1.75}, "added_resistance_fOhm_m2": {"r²SCAN": -0.19, "PBEsol": -0.18, "LAK": -0.19}, "added_as_percent_of_the_clean": {"r²SCAN": -11, "PBEsol": -11, "LAK": -11}, "agreement": "All 3 methods with a value have it lower the resistance, by 11%.", "in_r²SCAN": {"guest's_neighbours_within_1.25_times_its_shortest_bonds_A": {"Ni": [1.64, 1.85, 1.85], "Si": [2.07]}, "widening_over_the_clean_boundary_A": 0.03, "grains'_slide_from_the_start_A": 0.01, "largest_change_in_a_distance_under_3.5_A_from_the_start_A": 0.02, "guest's_Bader_charge_e": -0.23}, "notes_on_the_results": {"doubts": ["In r²SCAN and PBEsol and LAK this cell or the clean one lacks the second, refined self-consistent run, so their difference is less sure."]}}, {"guests_per_nm2": 1.98, "guests'_spacing_along_their_rows_and_between_those_A": [6.7, 7.6], "doubts": ["Some of these results are doubtful; see the notes after them."], "results": {"r²SCAN": {"specific_resistance_fOhm_m2": 1.38, "conductance_per_fOhm_m2": 0.3356, "perfect_crystal's_ballistic_conductance_per_fOhm_m2": 0.624, "percent_of_channels_reflected": 46.3, "program's_estimate_of_the_k_sum's_error_in_the_conductance_percent": 0.6}, "PBEsol": {"specific_resistance_fOhm_m2": 1.31, "conductance_per_fOhm_m2": 0.3459, "perfect_crystal's_ballistic_conductance_per_fOhm_m2": 0.632, "percent_of_channels_reflected": 45.3, "program's_estimate_of_the_k_sum's_error_in_the_conductance_percent": 0.6}, "LAK": {"specific_resistance_fOhm_m2": 1.46, "conductance_per_fOhm_m2": 0.3256, "perfect_crystal's_ballistic_conductance_per_fOhm_m2": 0.619, "percent_of_channels_reflected": 47.4, "program's_estimate_of_the_k_sum's_error_in_the_conductance_percent": 0.6}}, "clean_boundary's_specific_resistance_fOhm_m2": {"r²SCAN": 1.68, "PBEsol": 1.61, "LAK": 1.75}, "added_resistance_fOhm_m2": {"r²SCAN": -0.3, "PBEsol": -0.3, "LAK": -0.3}, "added_as_percent_of_the_clean": {"r²SCAN": -18, "PBEsol": -18, "LAK": -17}, "agreement": "All 3 methods with a value have it lower the resistance, by 17% to 18%.", "in_r²SCAN": {"guest's_neighbours_within_1.25_times_its_shortest_bonds_A": {"Ni": [1.64, 1.83, 1.83], "Si": [2.12]}, "widening_over_the_clean_boundary_A": 0.05, "grains'_slide_from_the_start_A": 0.02, "largest_change_in_a_distance_under_3.5_A_from_the_start_A": 0.14, "guest's_Bader_charge_e": -0.24}, "notes_on_the_results": {"doubts": ["In r²SCAN and PBEsol and LAK this cell or the clean one lacks the second, refined self-consistent run, so their difference is less sure."]}}], "the_boundary": {"about": "In r²SCAN, for the clean boundary in the periodic bicrystal. A bond joins unlike atoms within 2.94 Å. An atom is disturbed if its neighbours lie, as a root mean square, over a tenth of the shortest bond from their places in either grain.", "lattice_constants_A": [5.111, 3.345, 5.569], "energy_J_m2": 0.573, "excess_volume_A3_per_A2": 0.15, "repeat's_area_A2": 50.6, "the_boundary's_plane_is": "a glide plane", "disturbed_atoms_per_nm2": 39.6, "net_bonds_missing_per_nm2": 7.9, "shortest_distances_A": {"bicrystal": {"Ni–Ni": 2.54, "Ni–Si": 2.23, "Si–Si": 2.62}, "bulk": {"Ni–Ni": 2.64, "Ni–Si": 2.26, "Si–Si": 2.65}}}, "structure_at_1.98_guests_per_nm2": {"guest's_place_among_the_atoms_between_counted_from_0": 46, "repeat_in_the_plane_A": [[6.6893, 0.0, 0.0], [0.0, 7.5588, 0.0]], "lower_crystal": {"fills_the_heights_below_A": 3.575, "vectors_A": [[3.3447, 0.0, 0.0], [0.0, 7.5588, 0.0], [0.0, -3.4559, 3.7655]], "atoms_A": [["Ni", 5.853, 4.365, 5.525], ["Ni", 7.525, 0.639, 5.467], ["Ni", 7.525, -0.588, 7.81], ["Ni", 5.853, 3.138, 7.868], ["Si", 5.853, 1.289, 3.889], ["Si", 7.525, 2.849, 6.308], ["Si", 7.525, 2.488, 9.446], ["Si", 5.853, 0.929, 7.027]]}, "atoms_between_A": [["Si", 5.853, 1.289, 3.89], ["Si", 2.509, 1.289, 3.89], ["Ni", 0.836, 2.864, 4.052], ["Ni", 4.181, 2.865, 4.052], ["Ni", 5.854, 6.596, 4.103], ["Ni", 2.507, 6.596, 4.103], ["Ni", 0.836, 0.642, 5.478], ["Ni", 4.181, 0.64, 5.477], ["Ni", 5.854, 4.363, 5.523], ["Ni", 2.507, 4.363, 5.523], ["Si", 0.836, 5.947, 5.682], ["Si", 4.181, 5.941, 5.67], ["Si", 0.836, 2.854, 6.319], ["Si", 4.181, 2.851, 6.319], ["Si", 5.855, 0.924, 7.048], ["Si", 2.506, 0.924, 7.048], ["Si", 5.855, 5.39, 7.643], ["Si", 2.506, 5.39, 7.643], ["Ni", 4.181, 6.969, 7.796], ["Ni", 0.836, 6.971, 7.826], ["Ni", 5.852, 3.131, 7.88], ["Ni", 2.51, 3.131, 7.88], ["Ni", 0.836, 4.766, 9.191], ["Ni", 4.181, 4.751, 9.194], ["Ni", 5.858, 0.915, 9.311], ["Ni", 2.503, 0.916, 9.311], ["Si", 0.836, 2.479, 9.465], ["Si", 4.181, 2.477, 9.482], ["Si", 4.181, 6.956, 10.036], ["Si", 0.836, 6.983, 10.131], ["Si", 5.868, 5.059, 10.747], ["Si", 2.493, 5.059, 10.747], ["Ni", 0.836, 3.539, 11.431], ["Ni", 4.181, 3.599, 11.469], ["Si", 5.838, 1.974, 11.53], ["Si", 2.523, 1.974, 11.53], ["Ni", 2.606, 7.213, 11.642], ["Ni", 5.755, 7.213, 11.642], ["Ni", 2.309, 4.929, 13.002], ["Ni", 6.052, 4.929, 13.002], ["Si", 0.836, 6.873, 13.078], ["Si", 4.18, 6.278, 13.133], ["Si", 4.18, 2.897, 13.549], ["Si", 0.836, 3.002, 13.596], ["Ni", 5.962, 1.191, 13.718], ["Ni", 2.399, 1.191, 13.718], ["H", 4.18, 0.813, 13.929], ["Ni", 5.804, 3.423, 15.088], ["Ni", 2.556, 3.423, 15.088], ["Ni", 4.18, 7.315, 15.179], ["Si", 2.492, 5.73, 15.18], ["Si", 5.869, 5.73, 15.18], ["Ni", 0.836, 7.326, 15.259], ["Si", 2.492, 1.263, 15.975], ["Si", 5.869, 1.263, 15.974], ["Si", 0.836, 3.178, 16.612], ["Si", 4.18, 3.152, 16.654], ["Si", 4.18, 6.241, 17.21], ["Si", 0.836, 6.244, 17.24], ["Ni", 2.508, 4.68, 17.391], ["Ni", 5.853, 4.68, 17.391], ["Ni", 4.18, 0.944, 17.501], ["Ni", 0.836, 0.963, 17.528], ["Ni", 2.511, 6.891, 18.823], ["Ni", 5.849, 6.891, 18.823], ["Ni", 0.836, 3.172, 18.893], ["Ni", 4.18, 3.171, 18.904], ["Si", 2.51, 1.591, 19.066], ["Si", 5.85, 1.591, 19.066], ["Si", 2.507, 4.686, 19.658], ["Si", 5.853, 4.686, 19.658], ["Si", 0.836, 6.614, 20.385], ["Si", 4.18, 6.61, 20.389], ["Si", 0.836, 2.147, 21.032], ["Si", 4.18, 2.145, 21.033], ["Ni", 5.852, 0.564, 21.184], ["Ni", 2.509, 0.564, 21.184], ["Ni", 0.836, 4.402, 21.228], ["Ni", 4.18, 4.402, 21.23], ["Ni", 5.853, 2.798, 22.604], ["Ni", 2.508, 2.798, 22.604], ["Ni", 0.836, 6.625, 22.654], ["Ni", 4.18, 6.626, 22.655], ["Si", 5.852, 5.05, 22.817], ["Si", 2.508, 5.05, 22.817]], "upper_crystal": {"fills_the_heights_above_A": 23.132, "vectors_A": [[-3.3447, 0.0, 0.0], [0.0, -7.5588, 0.0], [0.0, 3.4559, 3.7655]], "atoms_A": [["Ni", 0.836, 3.173, 18.897], ["Ni", -0.837, 6.899, 18.839], ["Ni", -0.837, 8.126, 21.182], ["Ni", 0.836, 4.4, 21.24], ["Si", 0.836, 6.249, 17.261], ["Si", -0.837, 4.69, 19.68], ["Si", -0.837, 5.05, 22.818], ["Si", 0.836, 6.61, 20.399]]}}, "notes_on_the_results": {"doubts": ["Few or none of the search's random starts led straight to this form, so a lower one may well exist."]}, "run_times": ["r²SCAN relaxation between two leads, in our DFT code (148 atoms): 13 s on one H200.", "r²SCAN relaxation of a bicrystal and its third vector, in our DFT code, 4 runs (112 to 225 atoms): 22 to 472 s each on 32 vCPUs (AMD EPYC, AMD EPYC 9755, Intel Xeon).", "r²SCAN relaxation between two leads, in our DFT code, 2 runs (149 to 297 atoms): 312 to 1,059 s each on 32 vCPUs (Intel Xeon).", "r²SCAN transmission in our DFT code (425 atoms): 780 s on one H100.", "PBEsol transmission in our DFT code (425 atoms): 1,452 s on one H100.", "LAK transmission in our DFT code (425 atoms): 906 s on one H100.", "r²SCAN transmission in our DFT code, 2 runs (212 to 213 atoms): 4,296 to 5,345 s each on 32 vCPUs (AMD EPYC 9755).", "PBEsol transmission in our DFT code, 2 runs (212 to 213 atoms): 5,462 to 6,438 s each on 32 vCPUs (AMD EPYC 9755, Intel Xeon).", "LAK transmission in our DFT code, 2 runs (212 to 213 atoms): 4,368 to 5,045 s each on 32 vCPUs (AMD EPYC 9755, Intel Xeon)."]}